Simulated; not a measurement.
{"formula": "CuCmS2", "space_group": "P2_1/c", "property": "relaxed structure and formation energy", "method": {"name": "r²SCAN", "program": "dft", "known_error": "On compounds of Pa to Cm in our tests, with or without rVV10, it missed over 50 measured formation enthalpies by 0.07 to 0.08 eV per atom and 147 volumes by 2.2% on average."}, "notes": ["DFT took every step of the relaxation. No distortion of lower symmetry was looked for, except any that an order of spins or orbitals brings, so the crystal may be unstable against one.", "The values with spin–orbit coupling rest on a further run, with no atom moved and the spins started along c. All the others leave it out. With Pa to Cm we haven't tested the coupling's effect on the formation energy against measurement, and it can differ much between functionals and between programs.", "The hull is built from a list of measured and predicted phases of these elements, in the same method. Most of those were relaxed by a learned potential and then loosely by DFT, which in a few left the potential's cell as it was.", "In our tests the cohesive energies of 22 transition metals missed by 0.4 eV per atom on average, and a compound carries its elements' errors in proportion.", "In our tests the cohesive energies of Th to Cm missed by up to 1 eV per atom.", "The density takes Cm's mass number as 247.", "A label such as S1 counts that element's sites, in the structure's order.", "Nearly all the compounds of Cm from which the hull is built are copies of like elements' compounds, so a missing competing phase is likelier than usual.", "Curium has no stable isotope, so this crystal is radioactive.", "The gap in r²SCAN is typically 20 to 30% too narrow, by our tests.", "r²SCAN can choose the wrong magnetic order, or give one to a crystal that really has none."], "structure": {"cell": {"a": 6.463, "b": 7.107, "c": 6.799, "beta": 97.69}, "sites": [["Cu", "4e", 0.079, 0.1578, 0.0538], ["Cm", "4e", 0.3082, 0.5513, 0.1982], ["S", "4e", 0.0879, 0.6155, 0.7781], ["S", "4e", 0.4178, 0.2259, 0.0021]], "relaxed_in": "r²SCAN", "before_relaxation": {"source": "a guess, made by putting other elements into another crystal's structure, with its cell estimated from like compounds, by learned potentials and a fit to DFT's volumes", "space_group": "P2_1/c", "cell": {"a": 6.429, "b": 7.107, "c": 6.828, "beta": 97.37}, "sites": [["Cu", "4e", 0.0764, 0.161, 0.0508], ["Cm", "4e", 0.3089, 0.5502, 0.1992], ["S", "4e", 0.089, 0.6146, 0.7774], ["S", "4e", 0.4172, 0.226, 0.002]]}}, "values": {"formation_energy_eV_per_atom": -1.534, "energy_above_hull_meV_per_atom": 0, "cohesive_energy_eV_per_atom": 4.93, "band_gap_eV": 1.52, "gap_is_direct": true, "least_direct_gap_eV": 1.52, "density_g_per_cm3": 8.04, "volume_Å3_per_atom": 19.34, "magnetic_order": "antiferromagnetic", "kind_of_order_is_decided_in_this_method": true, "net_moment_μB_per_formula_unit": 0.0, "formation_energy_with_spin_orbit_eV_per_atom": -1.517, "band_gap_with_spin_orbit_eV": 1.5, "dimensions_of_bonding": 3, "is_polar": false, "nearest_neighbours_Å": {"Cu–S": 2.31, "Cm–S": 2.8}, "neighbours": {"Cu": "4 S at 2.31 to 2.47 Å and 1 Cu at 2.53 Å [CuS₄ tetrahedron, angles 102 to 117°]", "Cm": "7 S at 2.80 to 3.05 Å", "S1": "3 Cu (1 at 2.32, 1 at 2.39 and 1 at 2.47 Å) and 3 Cm (2 at 2.85 and 1 at 3.05 Å)", "S2": "1 Cu at 2.31 Å and 4 Cm at 2.80 to 2.87 Å"}, "shortest_distances_of_other_pairs_Å": {"Cu–Cm": 3.25, "Cm–Cm": 3.97}, "lowest_mixture_of_other_formulas": [{"formula": "Cu3CmS3", "space_group": "R-3", "share_of_atoms": 0.583, "formation_energy_eV_per_atom": -0.962, "structure_is_by_analogy": true}, {"formula": "Cm2S3", "space_group": "Pnma", "share_of_atoms": 0.417, "formation_energy_eV_per_atom": -2.266, "structure_is_by_analogy": true}], "energy_above_that_mixture_meV_per_atom": -29}, "notes_on_the_results": {"notes": ["Through its 4 S, Cu shares edges with 1 Cu and 4 Cm, and corners with 4 Cu (Cu–S–Cu 101 to 151°) and 5 Cm. Through its 7 S, Cm shares edges with 4 Cu and 7 Cm, and corners with 5 Cu and 4 Cm.", "The formation energy is relative to fcc Cu, antiferromagnetic distorted double hcp Cm and orthorhombic S₈.", "Another structure of this formula, one built by analogy with a form of YCuS₂, in space group Pnma, lies 34 meV per atom above the crystal.", "The relaxed crystal is itself among the listed phases, one built by analogy with a form of SmCuS₂.", "The band gap is direct, at Γ."]}, "run_times": {"relaxation_and_ground_state": ["r²SCAN single point, 5 runs (16 atoms, spin-polarised): from 72 s (36 k-points, light settings) to 2.2 min (36 k-points) on 4 vCPUs (Intel Xeon), summing to 7.9 min.", "r²SCAN single point, 13 runs (spin-polarised): from 18 s (32 atoms, 18 k-points, light settings) to 4.1 min (16 atoms, 126 k-points) on 16 vCPUs (Intel Xeon), summing to 13 min.", "r²SCAN relaxation (16 atoms, 36 k-points, spin-polarised, 7 steps): 94 s on 16 vCPUs (Intel Xeon).", "r²SCAN single point with band energies, 3 runs (16 atoms, spin-polarised): from 45 s (3×3×3 k-mesh, bands at 13 k-points) to 2.4 min (126 k-points, bands at 88 k-points) on 16 vCPUs (Intel Xeon), summing to 5.0 min.", "r²SCAN+SOC single point with band energies (16 atoms, 3×3×3 k-mesh, bands at 13 k-points): 4.7 min on 16 vCPUs (Intel Xeon).", "Together these used 6.9 vCPU-hours."]}}